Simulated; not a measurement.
{"step": "AlF* → Al* + F*", "face": "Mo(111)", "about": "Part of a network of reactions for the thermal atomic layer deposition of Mo on itself. The slab was cut from the crystal at rev-vdW-DF2's lattice (a = 3.149 Å), and is 9.7 Å thick, with its lowest 50% of atoms held. In rev-vdW-DF2 its surface energy is 8% above that of the lowest face that was tried, (110). In rev-vdW-DF2's tests of this slab with Cl, CO and an adatom, a finer k-mesh than the energies' moved an energy of adsorption by up to 0.03 eV (1.5%), a wider cell (where the site was the same) by 0.010 eV (0.6%), and more held layers by 0.06 eV (3.7%), where the percentages are of those energies' mean size.", "method": "Plane-wave PAW DFT in our DFT code. rev-vdW-DF2 made the structures and vibrations, from starts that learned potentials proposed, and r²SCAN+rVV10, optB88-vdW and RPBE are single points on those structures. optB88-vdW is close kin to rev-vdW-DF2, so their agreement shows little, and RPBE has no dispersion, so it binds large fragments too weakly. A star marks what is adsorbed. Each fragment is alone in its cell on a clean face, where a film that grows is crowded and rough. Energies are electronic, with no zero-point energy unless they say so. The slab is Mo84, with its lowest 42 atoms held, in a cell of 1.20 nm² by 25 Å, with a dipole correction. Its k-mesh is 2×2 shifted for structures and 3×3 shifted for energies, which are extrapolated from a Gaussian smearing of 0.2 eV. Each energy had a search for lower electronic states. rev-vdW-DF2's also tested for a magnet, and the other methods have spin only where it found one. Wavenumbers are with the slab held still, so by the reduced mass the stretch of a bond to one of its atoms is too low, by up to about half where that atom is much the lighter. Reactants and products are each at their lowest found, and apart, from runs that aren't among those timed here. Free molecules and solids were relaxed in rev-vdW-DF2 too, in cells and meshes of their own, and each method has one cutoff for them and the slab. Atoms count as bonded within 1.22 times the sum of their covalent radii plus 0.1 Å, and hollows of different stacking aren't told apart.", "search": "The learned potential PET-MAD began 18 scans and 40 guesses with the bonds half made, and refined the lowest, which it also tried at 24 other places. Another learned potential climbed from 32 copies of the lowest tops. DFT tried 2 of the lowest paths, and a lower one may exist. Moves between sites and conformers are taken to be faster than the step. One calculator jumped between all these structures, which is the likely cause of any warning on its trajectory's energy.", "known_errors": ["Against 15 barriers of small molecules on Ru, Rh, Ir and NiAl, derived from measurements (three are those of functionals that match molecular beams, one of them RPBE), the mean absolute error was 0.41 eV (46% of the mean size) in rev-vdW-DF2, 0.50 (55%) in r²SCAN+rVV10, 0.35 (39%) in optB88-vdW and 0.16 (18%) in RPBE. On average rev-vdW-DF2 put the 7 from the gas 0.56 eV (77%) too low, the 5 splittings on the surface 0.29 eV (31%) too low and the 3 recombinations 0.28 eV (22%) too high. In rev-vdW-DF2, 29 differences between them of over 0.2 eV (0.87 on average) were 58% off, and 86% had the right sign. So rev-vdW-DF2 missed our pass mark (0.2 eV and 25%, with differences under 50% off and 85% right in sign). RPBE met it. Trends between faces are barely tested. No measured case had a halogen, a precursor or a large ligand, or was on Mo or a silicide.", "In all 26 whole reactions that were checked against tabulated enthalpies (of metal halides, carbonyls and RuO₄), all four methods put the way from the gaseous precursor to the film too far uphill, by a mean 1.6 to 1.9 eV a molecule (47% to 57% of the mean size). Their spread doesn't show this error, and how it's shared among the steps is unknown.", "A random 162 steps were searched again on PET-MAD alone, about three times as hard and from another seed. In rev-vdW-DF2 its top was over 0.1 eV lower (about 14% of a typical barrier) in 24, and that much higher in 11. Only 10 of the lower ones were converged saddles that lead to the products, and those were at most 0.5 eV lower.", "As a test of the program alone, VASP made r²SCAN+rVV10 single points on the same structures for 1099 steps of smaller fragments without spin. Its barriers differed from our DFT code's by a mean 0.004 eV (0.6% of their mean size), and by at most 0.03."], "outcome": "The top is a saddle that was converged on DFT's forces, with a negative curvature along its mode. DFT relaxations from its two sides gave the structures before and after it. Those could stop at 0.05 eV/Å, so either may be a shelf and no true minimum.", "top_above_the_reactants_eV": {"rev-vdW-DF2": 0.38, "r²SCAN+rVV10": 0.46, "optB88-vdW": 0.39, "RPBE": 0.31, "range": "0.15 eV, 39% of their mean size (0.08 eV without RPBE)"}, "top_above_the_free_molecule_eV": {"rev-vdW-DF2": -2.7, "r²SCAN+rVV10": -3.27, "optB88-vdW": -2.59, "RPBE": -2.41, "range": "0.86 eV, 31% of their mean size (0.68 eV without RPBE)", "signs": "agree"}, "reaction_energy_eV": {"rev-vdW-DF2": 0.18, "r²SCAN+rVV10": 0.22, "optB88-vdW": 0.18, "RPBE": 0.05, "range": "0.17 eV, 108% of their mean size (0.04 eV without RPBE)", "signs": "agree"}, "rates": {"about": "By transition-state theory, at kT/h over the highest in free energy of the top and the two sides, with no tunnelling, diffusion or count of equivalent paths. Where two fragments meet, a constant is per site, and is to be multiplied by both coverages. The adsorbate's atoms vibrate harmonically on a rigid slab, with imaginary modes and those under 50 cm⁻¹ raised to that, which understates the entropy of what is loosely bound.", "°C": [200, 300, 400], "forward": {"rev-vdW-DF2_zero_point_change_to_the_top_eV": -0.01, "rev-vdW-DF2_prefactor_over_the_top_at_300_°C_per_s": "4.7e+12", "log10_rate_constant_per_s": {"rev-vdW-DF2": [8.7, 9.4, 9.9], "r²SCAN+rVV10": [7.9, 8.7, 9.3], "optB88-vdW": [8.7, 9.4, 9.9], "RPBE": [9.5, 10.1, 10.5], "range": [1.6, 1.4, 1.2], "range_without_RPBE": [0.8, 0.7, 0.6]}}, "backward": {"rev-vdW-DF2_zero_point_change_to_the_top_eV": -0.01, "rev-vdW-DF2_prefactor_over_the_top_at_300_°C_per_s": "2.3e+12", "log10_rate_constant_per_s": {"rev-vdW-DF2": [10.3, 10.7, 10.9], "r²SCAN+rVV10": [9.8, 10.3, 10.6], "optB88-vdW": [10.2, 10.6, 10.9], "RPBE": [9.7, 10.2, 10.5], "range": [0.6, 0.5, 0.4], "range_without_RPBE": [0.5, 0.4, 0.3]}}, "from_the_gas": {"about": "Of an ideal gas that is trapped at every collision, and then either leaves or takes this step, on 15 sites a nm².", "collisions_per_site_and_s_at_10_Pa": [12000.0, 11000.0, 10000.0], "log10_chance_per_collision": {"rev-vdW-DF2": [0.0, 0.0, 0.0], "r²SCAN+rVV10": [0.0, 0.0, 0.0], "optB88-vdW": [0.0, 0.0, 0.0], "RPBE": [0.0, 0.0, 0.0], "range": [0.0, 0.0, 0.0], "range_without_RPBE": [0.0, 0.0, 0.0]}}}, "in_rev-vdW-DF2": {"apart": {"AlF*": "Al to 7 Mo; F to 1 Mo", "Al*": "Al to 7 Mo", "F*": "F to 1 Mo"}, "along_the_path": {"before": {"eV_against_the_top_on_the_structures_mesh": -0.37, "parting_Al1–F2_Å": 1.8, "bonded": "Al to 7 Mo; F to 1 Mo"}, "top": {"eV_against_the_top_on_the_structures_mesh": 0.0, "parting_Al1–F2_Å": 2.59, "bonded": "Al to 7 Mo; F to 1 Mo"}, "after": {"eV_against_the_top_on_the_structures_mesh": -0.08, "parting_Al1–F2_Å": 3.29, "bonded": "Al to 7 Mo; F to 1 Mo"}}, "at_the_top": {"bonds_to_the_slab_Å": {"Al1–Mo(s)": [2.63, 2.74, 2.74, 2.82, 3.01, 3.06, 3.06], "F2–Mo(s)": [1.95]}, "bader_charge_e": -0.15, "bader_charges_e": {"Al1": 0.55, "F2": -0.71}, "work_function_eV": {"clean": 4.27, "with_it": 4.59}, "d_band_centre_of_the_bonded_atoms_when_clean_eV": -0.17, "largest_move_of_a_slab_atom_Å": 0.2, "wavenumbers_cm-1": "118i 97 182 193 255 488", "structure_Å": "Al1 0.00 0.00 1.01; F2 2.30 -0.44 2.11; Mo(s) 0.11 -0.02 -1.62; Mo(s) 0.91 -2.39 -0.67; Mo(s) 1.74 1.88 -0.68; Mo(s) -2.44 0.48 -0.68; Mo(s) -1.62 -1.98 0.03; Mo(s) 2.65 -0.51 0.19; Mo(s) -0.77 2.44 0.03"}}, "notes": ["No barrier was sought between the gas and its adsorbed state."], "run_times": ["a search for a fragment's poses with the learned potential PET-MAD (86 atoms): 191 s on 16 vCPUs (Intel Xeon).", "a search for a step's saddles with the learned potential PET-MAD (86 atoms): 528 s on 16 vCPUs (AMD EPYC).", "rev-vdW-DF2 search for a saddle and its ends in our DFT code, with the learned potential PET-MAD choosing the steps (86 atoms): 564 s on 16 vCPUs (Intel Xeon).", "rev-vdW-DF2 relaxation of a slab in our DFT code (84 atoms): 71 s on 16 vCPUs (Intel Xeon).", "rev-vdW-DF2 single point on a slab in our DFT code, with a search for lower electronic states, 3 runs (84 to 86 atoms): 55 to 929 s each on 16 vCPUs (AMD EPYC, Intel Xeon).", "r²SCAN+rVV10 single point on a slab in our DFT code, with a search for lower electronic states, 2 runs (84 to 86 atoms): 183 to 230 s each on 16 vCPUs (AMD EPYC).", "optB88-vdW single point on a slab in our DFT code, with a search for lower electronic states, 2 runs (84 to 86 atoms): 80 to 81 s each on 16 vCPUs (AMD EPYC, Intel Xeon).", "RPBE single point on a slab in our DFT code, with a search for lower electronic states, 2 runs (84 to 86 atoms): 132 to 168 s each on 16 vCPUs (Intel Xeon).", "searches for saddles and their ends with a learned potential, and not DFT (86 atoms): 14 s on one shared H100.", "rev-vdW-DF2 force constants of an adsorbate by finite differences in our DFT code (86 atoms): 265 s on 16 vCPUs (Intel Xeon)."]}